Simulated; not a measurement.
{"formula": "CaLaCo2Ge4", "space_group": "Amm2", "property": "orbital make-up of the electronic states", "method": {"name": "r²SCAN, with Löwdin's projections of the states", "program": "our DFT code", "known_error": "In our tests on 61 crystals, our DFT code and VASP agreed within 0.05 eV on a centre and 1 point on a share nine times in ten, but another choice of orbitals often changes a share by 10 to 60% of itself, and typically moves a centre by 0.1 eV, or by 0.3 for an early metal's d and 0.7 for a metal's p."}, "notes": ["Our DFT code projects the states on free atoms' orbitals, made orthogonal by Löwdin's method, and our own script averages over energy, so counts and shares are approximate.", "A shell's centre is the mean energy of the middle 80% of its filled states, over all its element's atoms, and its marks are the means around their 10% and 90% points. Its count includes its share of the bonds, so a formally empty shell has one too.", "Energies are from the Fermi level, and states are counted down to −12 eV, or −17 for La 5d, Ge 4s and Ge 4p. A shell may have gaps between its marks, so its centre is a mean and needn't be a level. Weight in a distant band can pull a mark far out, and the centre too.", "Densities of states are of both spins, and are converged to about 5%, except beside narrow peaks and in dips. Those at the Fermi level are averaged over about 0.1 eV, so beside a steep edge they take in its tail.", "The rest of the states lies in shells that aren't named, such as most elements' outer s, or in no orbital, as between the atoms. Most metals' empty p shells aren't projected on, so their neighbours' counts and shares take in part of that weight.", "The empty d shell of Ca is projected on for the shares, and not for the counts.", "The d shells of Ca and La are wide enough to take in part of the neighbours' states, so their weight in the filled states and at the Fermi level can be too high.", "The f shell of La is empty in the free atom, so its count is mixed in from other states, and its weight in the filled states and at the Fermi level depends much on the projection.", "The remaining notes are on the crystal's structure and ground state.", "r²SCAN puts the magnetic metals Cr, Fe and Co too low in energy beside many of their compounds, so one that has been made can seem unstable, most of all where that element is among its competing phases."], "caution": "The crystal's structure or ground state is in some doubt; see the notes after the results.", "structure": {"cell": {"a": 4.159, "b": 4.301, "c": 16.799}, "sites": [["Ca", "2a", 0, 0, 0], ["La", "2b", 0.5, 0, 0.2178], ["Co", "2a", 0, 0, 0.7882], ["Co", "2b", 0.5, 0, 0.4252], ["Ge", "2a", 0, 0, 0.3601], ["Ge", "2a", 0, 0, 0.6503], ["Ge", "2b", 0.5, 0, 0.5605], ["Ge", "2b", 0.5, 0, 0.8599]], "relaxed_in": "r²SCAN", "starting_structure": "a calculated one from the Open Quantum Materials Database"}, "values": {"filled_shells": {"La 5d": {"electrons_per_atom": 2.3, "centre_eV": -2.75, "lower_mark_eV": -8.7, "upper_mark_eV": -0.4}, "La 4f": {"electrons_per_atom": 0.2, "centre_eV": -1.67, "lower_mark_eV": -5.4, "upper_mark_eV": -0.2}, "Co 3d": {"electrons_per_atom": 8.0, "centre_eV": -1.54, "lower_mark_eV": -3.2, "upper_mark_eV": -0.5}, "Ge 4s": {"electrons_per_atom": 1.4, "centre_eV": -8.74, "lower_mark_eV": -10.7, "upper_mark_eV": -4.6}, "Ge 4p": {"electrons_per_atom": 3.0, "centre_eV": -3.01, "lower_mark_eV": -7.0, "upper_mark_eV": -0.8}}, "states_at_the_fermi_level_per_eV_per_atom": 0.55, "mean_states_per_eV_per_atom_in_ranges_from_the_fermi_level": {"−1.5 to 0 eV": 1.08, "−0.3 to 0 eV": 0.66, "0 to 0.3 eV": 0.47, "0 to 1.5 eV": 0.41}, "shares_at_the_fermi_level_percent": {"Co 3d": 44, "Ge 4p": 27, "La 5d": 12, "Ca 3d": 7, "Ge 4s": 3, "La 4f": 2, "the rest": 5}, "states_at_the_fermi_level_per_eV_per_atom_of_its_element": {"Ca 3d": 0.32, "La 5d": 0.52, "La 4f": 0.076, "Co 3d": 0.95, "Ge 4s": 0.038, "Ge 4p": 0.3}}, "ground_state": {"method": "r²SCAN", "program": "our DFT code", "energy_above_hull_meV_per_atom": 34, "magnetic_order": "antiferromagnetic"}, "notes_on_the_results": {"notes": ["Within 1.5 eV of the Fermi level the density of states, per eV and atom and averaged over about 0.1 eV, is highest (1.45) at −1.35 eV. Within 1.5 eV of the Fermi level it is lowest (0.34) at the upper end of that range.", "The remaining notes are on the crystal's structure and ground state.", "Only some starts reach its moments, and DFT often gives such a metal moments that the real one lacks, so this one's may not be real."]}, "run_times": {"this_property": ["Our DFT code, r²SCAN single point with density of states, 2 runs (16 atoms, 180 k-points, 968-point k-mesh for the density of states, spin-polarised): 6.2 to 6.3 min each on 16 vCPUs (AMD EPYC).", "Of these, the runs added for the analysis of the shells (methods run: r²SCAN) used 1.7 vCPU-hours.", "Of these, the runs added for the analysis of the Fermi level (methods run: r²SCAN) used 1.7 vCPU-hours.", "A calculation may also rest on runs that weren't added for it."]}}